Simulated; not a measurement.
{"subject": "A step of wet etching: the Si–H bond of SiH₂(GeH₃)–H, attacked in water by H₂O₂ with HCl, as an oxidant, with 3 further water molecules", "context": "The cluster is a free molecule that stands for one site of SiGe, with no lattice to hold it. The etchant is met in the SC-2 clean. Clusters and etchants are crossed systematically, so this needn't be a workable etch, and one step's rate isn't a film's etch rate.", "cluster_smiles": "[GeH3][SiH2:1][H:2]", "etchant_smiles": "[OH:3][OH:4].Cl", "numbered_atoms": "1 is the centre, 2 leaves it, and 3 or an atom like it attacks, and parts from 4. Protons on N, O, S and halogens are free to move, so the names are of the starting forms.", "total_charge": 0, "method": {"search": "A learned potential (OrbMol-v2), with a correction for the solvent that we fitted to DFT, searched at random for the complexes, intermediates and saddles, with protons passing directly or by way of the other molecules. It kept only paths on which the named etchant breaks the named bond, though a water may bind the centre too, and which leave the cluster's other bonds whole. So an attack by another of the molecules, on another bond or on a capping group may be faster. Most of that search ran on a quicker network that we taught to copy the potential, which then refined the lowest. A further search sought only a 1,2-shift, in which the oxidant's O binds one end of the bond, and the other end moves on to it as the oxidant splits. All structures are closed shells, so no path by way of radicals, or of the solid's own electrons and holes, was searched.", "structures_and_vibrations": "B3LYP-D4 in PySCF, in a C-PCM continuum of water with SMD's radii (but at least 2 Å for metals), then converged the lowest candidates, followed each saddle downhill to both its ends by relaxations in short steps, and gave the vibrations, by differences of its forces. Its basis is def2-SVP on H to F, and def2-TZVP on heavier atoms without the main groups' f functions, with diffuse functions on N, chalcogens and halogens. Every structure, vibration and energy here is from DFT or beyond. ", "energies": "Final energies are single points by PySCF, in the def2-TZVPD basis with density fitting, in SMD's continuum of water at 25 °C, with SMD18's radii for Br and I and at least 2 Å for each metal. Elements past Kr have def2's scalar-relativistic core potentials, and there is no other relativity, no spin–orbit coupling and no counterpoise correction. The second continuum is C-PCM, with 1.2 times the van der Waals radii (1.32 Å for H, and at least 2.4 Å for metals) and no surface tensions. The values in a vacuum are on the same structures. There most ions with two or more negative charges don't bind their last electrons, which only the basis holds in. CCSD(T) is a composite estimate of its basis limit in a vacuum, with ωB97M-V's solvation energy added: Hartree–Fock in quadruple zeta, MP2's correlation extrapolated from triple and quadruple zeta (both by PySCF), and Psi4's DLPNO-CCSD(T) less its local MP2 in triple zeta, with its normal cut-offs, but for a tight one on pairs and looser ones on triples. The bases are jun-cc-pV(n+d)Z for H, B to F and Al to Cl, cc-pwCVnZ for the d block, and aug-cc-pwCVnZ less its highest diffuse shell for the heavier p block, with core potentials from Cu on. The d block's outer cores and the heavier p block's d shells are correlated, and other cores are frozen. On 14 small reactions of ours, the local approximation was 0.014 eV (0.6% of their mean size) from canonical CCSD(T) on average, and at most 0.04 eV (3%), and bound every complex a little too weakly.", "charges_and_bond_orders": "Charges, Wiberg's bond orders (both in intrinsic atomic orbitals) and frontier levels are ωB97M-V's in SMD. Atoms are numbered by their lines in that point's own structure, and angles are in degrees.", "free_energies": "A free energy adds to each method's energy the zero-point and thermal terms of a rigid rotor and harmonic oscillator, with Grimme's free-rotor entropy for soft modes, at 1 mol/L. Each state is the lowest arrangement that was found for it, with no symmetry number or entropy of conformers, so values are for one bond. Changes of conformer and of hydrogen bonds, the moves of protons away from an intermediate's centre or within the reactants' and products' complexes, and a metal's uptake of water are all taken to be fast.", "barriers_and_rates": "The barrier is the largest rise in free energy along the path, from the separate reactants, their complex, or any intermediate that is reached before that rise's top. B3LYP-D4, with estimated thermal terms, judges which minima off the path are so reached. But where such a minimum seemed deep enough to raise the barrier, and its way in lay within about 30 kJ/mol of that top, ωB97M-V at 25 °C settles it for all methods. Every method's barrier is along the path that is lowest by ωB97M-V, which needn't be its own lowest. Rates are Eyring's, with no tunnelling or recrossing. The continuum is that of pure water at 25 °C at every temperature, which is a rough stand-in for a hot or concentrated bath, and its own entropy is counted in the energy. Bringing molecules together costs a gas's entropy here, so a barrier from the separate reactants probably grows too fast with temperature, by roughly 15 kJ/mol in 100 K, and these rates give no reliable activation energy."}, "known_errors": "These calculations missed their check against measurements, in every method. On 31 measured rates of molecules in water, ωB97M-V's barriers are 13 kJ/mol (17%) off on average, which is over a hundredfold in rate. It orders 49 of 53 clearly different pairs of molecules' rates rightly, but its differences are about as far off as the measured ones are large. Against 19 etch rates of Si, Ge and their compounds, each taken as one site's barrier, it's 27 kJ/mol (30%) off, and orders only 16 of 21 clear pairs rightly, so it doesn't predict selectivities. Its 22 activation energies are 30 kJ/mol (51%) too low on average. No molecule tested an oxidation, fluoride's attack on Si, or any bond of Si or Ge but Si–O, and nothing tested HfO₂, ZrO₂, a low-k film or any III–V compound but AlN. For Si–Si and Si–H bonds, ωB97M-V's barriers are 4 kJ/mol (5%) off on average against five etch rates of silicon, in baths with no oxidant. In our oxidations by peroxides, ωB97M-V is on average 14 kJ/mol (about 12% of the barrier) above CCSD(T) at 100 highest saddles whose O–O is over 1.7 Å, by up to 49, but on average level with it at 292 shorter ones. So a barrier with a long O–O is probably too high, and its choice between two mechanisms with unlike O–O lengths is unreliable. The products' complex is the lowest oxidised form that was found, which may lie further steps beyond the last saddle. In our own tests, three new searches in place of the one, with an earlier and less thorough way of following them up, moved 102 barriers by 4 kJ/mol (6%) on average, 13 of them by over 10, and by at most 26. Converging and vibrating the structures again in a triple-zeta basis on every atom moved 21 smaller cases' barriers by 1.2 kJ/mol (1.4%) on average, and by at most 4. The forces leave out the grid's response. Adding it, on a finer grid, moved 34 structures' free energies by 0.3 kJ/mol on average (0.4% of a typical barrier), and by at most 3.", "separate_reactants": {"about": "The zero of every level is the cluster alone at 1 mol/L, and the etchant together with its waters at 1 mol/L, each in the continuum. That leaves out the coming together of Cl⁻, H₃O⁺ and H₂O₂ from a dilute bath, whose free energy is +42 kJ/mol by ωB97M-V at 1 mol/L, from three waters round each.", "cluster": {"centre": "Si1", "centre's_charge": 0.43, "centre's_neighbours": [{"atoms": "Si1–H3", "group": "H, which leaves", "length_ang": 1.486, "bond_order": 0.96, "charge": -0.13}, {"atoms": "Si1–Ge2", "group": "GeH₃", "length_ang": 2.39, "bond_order": 1.01, "charge": 0.23, "angle_from_the_leaving_atom": 110}, {"atoms": "Si1–H4", "group": "H", "length_ang": 1.486, "bond_order": 0.96, "charge": -0.13, "angle_from_the_leaving_atom": 109}, {"atoms": "Si1–H5", "group": "H", "length_ang": 1.486, "bond_order": 0.96, "charge": -0.13, "angle_from_the_leaving_atom": 109}], "highest_filled_eV": -10.049, "lowest_empty_eV": 1.314}, "etchant_with_its_waters": {"molecules": "H₂O₂ + Cl⁻ + H₃O⁺ + 2 H₂O", "highest_filled_eV": -9.955}}, "mechanism": "oxidation in one step", "lowest_path_found": [{"point": "the reactants' complex", "molecules": "GeSiH₆ + H₂O₂ + Cl⁻ + H₃O⁺ + 2 H₂O", "free_energy_at_25_C_kJ_per_mol": {"ωB97M-V": 30.0, "PBE0-D3(BJ)": 29.4, "r²SCAN-D4": 30.4, "LC-ωPBE-D3(BJ)": 29.9, "ωB97M-V in C-PCM": 38.2}, "energy_without_thermal_terms_by_ωB97M-V_kJ_per_mol": -18.8, "centre": "Si2", "centre's_charge": 0.43, "centre's_neighbours": [{"atoms": "Si2–H3", "group": "H, which leaves", "length_ang": 1.488, "bond_order": 0.96, "charge": -0.13}, {"atoms": "Si2–Ge1", "group": "GeH₃", "length_ang": 2.39, "bond_order": 1.01, "charge": 0.22, "angle_from_the_leaving_atom": 109}, {"atoms": "Si2–H13", "group": "H", "length_ang": 1.483, "bond_order": 0.96, "charge": -0.13, "angle_from_the_leaving_atom": 108}, {"atoms": "Si2–H14", "group": "H", "length_ang": 1.485, "bond_order": 0.96, "charge": -0.13, "angle_from_the_leaving_atom": 108}]}, {"point": "saddle 1", "what": "Between the two ends of its descents, Si2–O4 forms, H3–O5 forms, Si2–H3 breaks, O4–O5 breaks and H18 moves from O7 to O5.", "unstable_mode_per_cm": "800i", "that_mode_mostly_changes": ["Si2–H3", "O4–O5", "Si2–O4"], "free_energy_at_25_C_kJ_per_mol": {"ωB97M-V": 143.4, "PBE0-D3(BJ)": 118.8, "r²SCAN-D4": 86.1, "LC-ωPBE-D3(BJ)": 164.4, "ωB97M-V in C-PCM": 144.1}, "energy_without_thermal_terms_by_ωB97M-V_kJ_per_mol": 107.8, "centre": "Si2", "centre's_charge": 0.5, "centre's_neighbours": [{"atoms": "Si2–H3", "group": "H, which leaves", "length_ang": 1.576, "bond_order": 0.65, "charge": -0.03}, {"atoms": "Si2–Ge1", "group": "GeH₃", "length_ang": 2.392, "bond_order": 0.99, "charge": 0.25, "angle_from_the_leaving_atom": 108}, {"atoms": "Si2–O4", "group": "OH(O)", "length_ang": 2.939, "bond_order": 0.11, "charge": -0.39, "hydrogen_bonds_accepted": 0, "angle_from_the_leaving_atom": 9}, {"atoms": "Si2–H13", "group": "H", "length_ang": 1.48, "bond_order": 0.96, "charge": -0.11, "angle_from_the_leaving_atom": 107}, {"atoms": "Si2–H14", "group": "H", "length_ang": 1.487, "bond_order": 0.95, "charge": -0.12, "angle_from_the_leaving_atom": 102}], "other_changing_bonds": [{"atoms": "O4–O5", "length_ang": 1.741, "bond_order": 0.64}, {"atoms": "O5–H18", "length_ang": 1.04, "bond_order": 0.63}, {"atoms": "O7–H18", "length_ang": 1.502, "bond_order": 0.21}], "other_imaginary_modes_counted_as_real_per_cm": ["9i"]}, {"point": "the products' complex", "molecules": "GeSiH₆O + H₃O⁺ + Cl⁻ + 3 H₂O", "free_energy_at_25_C_kJ_per_mol": {"ωB97M-V": -402.8, "PBE0-D3(BJ)": -402.3, "r²SCAN-D4": -402.3, "LC-ωPBE-D3(BJ)": -405.4, "ωB97M-V in C-PCM": -401.3}, "energy_without_thermal_terms_by_ωB97M-V_kJ_per_mol": -460.9, "centre": "Si2", "centre's_charge": 0.9, "centre's_neighbours": [{"atoms": "Si2–H3", "group": "H(O), which leaves", "length_ang": 2.971, "bond_order": 0, "charge": 0.39}, {"atoms": "Si2–Ge1", "group": "GeH₃", "length_ang": 2.393, "bond_order": 0.96, "charge": 0.17}, {"atoms": "Si2–O5", "group": "OH", "length_ang": 1.669, "bond_order": 0.74, "charge": -0.89, "hydrogen_bonds_accepted": 0}, {"atoms": "Si2–H13", "group": "H", "length_ang": 1.483, "bond_order": 0.93, "charge": -0.15}, {"atoms": "Si2–H14", "group": "H", "length_ang": 1.487, "bond_order": 0.91, "charge": -0.17}]}], "barrier": {"at_25_C_kJ_per_mol": {"ωB97M-V": 143.4, "PBE0-D3(BJ)": 118.8, "r²SCAN-D4": 86.1, "LC-ωPBE-D3(BJ)": 164.4, "ωB97M-V in C-PCM": 144.1}, "range_over_the_methods_kJ_per_mol": 78.3, "that_range_as_percent_of_ωB97M-V's_barrier": 55, "by_ωB97M-V_it_runs": "from the separate reactants to saddle 1", "its_parts_by_ωB97M-V_kJ_per_mol": {"energy_in_a_vacuum": 80.5, "the_continuum": 27.3, "zero_point_energy": -8.1, "thermal_enthalpy": 3.3, "minus_T_times_entropy": 40.5}, "the_same_rise_by_the_structures'_B3LYP-D4_kJ_per_mol": 114.4}, "rates": [{"celsius": 25, "barrier_by_ωB97M-V_kJ_per_mol": 143.4, "log10_of_the_rate_per_second_with_1_mol_per_L_of_etchant_with_its_parts_together": {"ωB97M-V": -12.3, "PBE0-D3(BJ)": -8.0, "r²SCAN-D4": -2.3, "LC-ωPBE-D3(BJ)": -16.0, "ωB97M-V in C-PCM": -12.4}}, {"celsius": 80, "barrier_by_ωB97M-V_kJ_per_mol": 151.6, "log10_of_the_rate_per_second_with_1_mol_per_L_of_etchant_with_its_parts_together": {"ωB97M-V": -9.6, "PBE0-D3(BJ)": -5.9, "r²SCAN-D4": -1.1, "LC-ωPBE-D3(BJ)": -12.7, "ωB97M-V in C-PCM": -9.6}}], "net_reaction": {"about": "That bond's reaction with the neutral reagent, between separate molecules in the continuum with no explicit water, each at 1 mol/L but for water, which is pure. The path's own products may differ from these, as by taking up water. Against eight measured equilibria, ωB97M-V's net reactions are 28 kJ/mol (109%) too favourable for the four in which HF replaces a borate's OH, and 6 (47%) off on average for the rest.", "smiles": "OO + [SiH3][GeH3] >> O + O[SiH2][GeH3]", "free_energy_at_25_C_kJ_per_mol": {"ωB97M-V": -407.2, "PBE0-D3(BJ)": -400.9, "r²SCAN-D4": -403.2, "LC-ωPBE-D3(BJ)": -407.7, "CCSD(T)": -419.1, "ωB97M-V in C-PCM": -404.7}, "energy_without_thermal_terms_by_ωB97M-V_kJ_per_mol": -424.7}, "other_saddles_or_held_points": {"about": "These are the structures' own B3LYP-D4 energies, with no thermal terms, above the reactants' complex. None is on the paths above.", "list": [{"between": ["the reactants' complex", "the products' complex"], "is_a_saddle": true, "energy_kJ_per_mol": 104.8, "changing_bonds_ang": ["Si–H 1.55", "Si–O 1.93", "H–O 1.76", "O–O 1.66", "O–H 1.04", "O–H 1.53", "O–H 1.04", "O–H 1.50"]}]}, "starts_in_the_search": 11317, "series": ["Si–H, with H or GeH₃ on the centre, in which what changes is the number of GeH₃ groups on the centre", "Si(GeH₃)–H, with H or OH on the centre, in which what changes is the number of OH groups on the centre", "Si(GeH₃)–H, with H or F on the centre, in which what changes is the number of F groups on the centre", "SiH₂(GeH₃)–H with each etchant"], "structures_ang": {"the separate cluster": ["Si -0.064 -1.006 -0.659", "Ge 0.063 0.990 0.649", "H -1.444 -1.201 -1.174", "H 0.865 -0.924 -1.816", "H 0.305 -2.189 0.162", "H -0.323 2.220 -0.197", "H 1.495 1.201 1.182", "H -0.896 0.911 1.854"], "the reactants' complex": ["Ge 2.717 -0.004 -0.602", "Si 3.030 0.374 1.737", "H 4.407 0.890 1.964", "O -0.534 -1.745 0.953", "O -0.386 -0.601 1.806", "Cl -0.886 2.085 0.344", "O -2.305 -1.223 -0.939", "O -0.864 0.399 -2.281", "O -3.645 0.609 0.227", "H 2.499 1.319 -1.362", "H 1.505 -0.917 -0.884", "H 3.962 -0.700 -1.195", "H 2.066 1.371 2.262", "H 2.881 -0.896 2.492", "H -2.945 -0.543 -0.493", "H 0.345 -1.836 0.534", "H -0.550 0.185 1.214", "H -1.667 -1.500 -0.212", "H -1.727 -0.645 -1.576", "H 0.026 0.041 -2.431", "H -0.756 1.040 -1.533", "H -2.884 1.234 0.317", "H -4.288 1.063 -0.342"], "saddle 1": ["Ge -0.136 -0.247 3.328", "Si 1.458 1.172 2.248", "H 1.653 0.644 0.776", "O 1.420 0.397 -0.587", "O 1.264 -0.035 -2.266", "Cl -1.396 1.509 -0.028", "O 0.002 -2.215 -1.940", "O -1.784 -1.610 -0.010", "O -0.446 1.766 -3.004", "H 0.267 -0.391 4.809", "H -0.107 -1.636 2.665", "H -1.550 0.345 3.233", "H 1.085 2.601 2.141", "H 2.829 1.046 2.810", "H -1.082 1.453 -3.667", "H 0.613 0.664 -2.639", "H 0.474 0.735 -0.470", "H 0.735 -0.925 -2.169", "H -0.492 -2.492 -2.727", "H -1.722 -0.627 0.035", "H -1.453 -1.913 0.851", "H -0.684 -2.042 -1.237", "H -0.947 1.801 -2.155"], "the products' complex": ["Ge 0.409 -0.882 -2.997", "Si 1.582 0.967 -2.032", "H -0.208 1.894 0.150", "O -1.831 0.223 1.898", "O 1.251 1.139 -0.406", "Cl 1.785 -1.431 1.169", "O 0.160 -0.106 3.496", "O -1.245 -1.811 0.436", "O -1.050 2.239 0.543", "H -1.089 -0.829 -2.623", "H 0.517 -0.848 -4.537", "H 0.971 -2.232 -2.507", "H 1.143 2.241 -2.652", "H 3.046 0.809 -2.247", "H -1.688 -0.582 1.275", "H 1.428 0.342 0.163", "H 0.764 -0.570 2.864", "H 0.001 -0.740 4.213", "H -1.098 0.120 2.609", "H -1.381 -1.656 -0.513", "H -0.265 -1.794 0.562", "H -1.575 1.059 1.346", "H -1.625 2.445 -0.211"]}, "run_times": ["search by a learned potential (OrbMol-v2) plus a model of solvation, 4 runs (15 to 23 atoms): 177 to 1,441 s each on 16 vCPUs (AMD EPYC, Intel Xeon).", "convergence of saddles, with the descents to their ends, by B3LYP-D4 in C-PCM water, in PySCF, 2 runs (23 atoms): 659 to 679 s each on 8 vCPUs (AMD EPYC, Intel Xeon).", "relaxation of the lowest candidates by B3LYP-D4 in C-PCM water, in PySCF, 2 runs (23 atoms): 364 to 438 s each on 8 vCPUs (AMD EPYC).", "search by a learned potential (OrbMol-v2) plus a model of solvation (23 atoms): 321 s on 32 vCPUs (AMD EPYC).", "vibrations by B3LYP-D4 in C-PCM water, in PySCF, 4 runs (23 atoms): 549 to 766 s each on 16 vCPUs (AMD EPYC, Intel Xeon).", "def2-TZVPD single points in PySCF, in four functionals in SMD water, and in ωB97M-V also in C-PCM and a vacuum, 10 runs (3 to 23 atoms): 18 to 699 s each on 4 vCPUs (AMD EPYC, Intel Xeon).", "search by a learned potential (OrbMol-v2) plus a model of solvation, 4 runs (3 to 9 atoms): 10 to 60 s each on 4 vCPUs (AMD EPYC).", "relaxation of the lowest candidates by B3LYP-D4 in C-PCM water, in PySCF, 6 runs (3 to 15 atoms): 14 to 277 s each on 4 vCPUs (AMD EPYC, Intel Xeon).", "vibrations by B3LYP-D4 in C-PCM water, in PySCF, 6 runs (3 to 15 atoms): 7 to 371 s each on 4 vCPUs (AMD EPYC, Intel Xeon)."]}